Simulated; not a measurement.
{"formula": "K2RuBr6", "space_group": "C2/m", "property": "band gap", "method": {"name": "HSE06, without phonons or spin–orbit coupling", "program": "dft", "known_error": "In our one test on a magnet of a 4d or 5d metal HSE06's gap was about 2 eV wider than the measured one, and in 44 magnetic insulators of 3d metals it missed by 0.7 eV on average."}, "notes": ["Whether the gap is direct is judged in the zone of the magnetic cell, which is twice as large as the crystal's primitive cell and folds its bands.", "The remaining notes are on the crystal's structure and ground state.", "r²SCAN+rVV10 can choose the wrong magnetic order, or give one to a crystal that really has none."], "caution": "The crystal's structure or ground state is in some doubt; see the notes after the results.", "structure": {"cell": {"a": 12.244, "b": 7.354, "c": 12.055, "beta": 102.76}, "sites": [["K", "4i", 0.1166, 0, 0.3687], ["K", "4i", 0.3812, 0, 0.1291], ["Ru", "4i", 0.2511, 0, 0.7488], ["Br", "4i", 0.0997, 0, 0.8539], ["Br", "4i", 0.4031, 0, 0.6455], ["Br", "8j", 0.1479, 0.2605, 0.1195], ["Br", "8j", 0.1495, 0.2393, 0.6181]], "relaxed_in": "r²SCAN+rVV10", "starting_structure": "a calculated one from the Materials Cloud three-dimensional crystals database, as copied in the data set Massive Atomic Diversity"}, "values": {"band_gap_eV": 1.67, "gap_type": "indirect, but nearly direct", "least_direct_gap_eV": 1.69}, "ground_state": {"method": "r²SCAN+rVV10", "program": "dft", "energy_above_hull_meV_per_atom": 0, "band_gap_eV": 0.37, "magnetic_order": "antiferromagnetic"}, "notes_on_the_results": {"notes": ["The remaining notes are on the crystal's structure and ground state.", "The crystal's relaxation began in space group Fm-3m with 9 atoms in the primitive cell, and didn't keep that symmetry.", "The ground state leaves out spin–orbit coupling, which is strong on Ru, and can change or remove the moments, and with them the order and any gap."]}, "run_times": {"this_property": ["HSE06 single point with band energies (36 atoms, 9 k-points, bands at 7 k-points, spin-polarised): 2.6 min on 32 vCPUs (AMD EPYC)."]}}